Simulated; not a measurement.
{"formula": "BaPr2PdO5", "space_group": "P4/mbm", "property": "refractive index and optical absorption", "method": {"name": "r²SCAN by independent particles, moved to HSE06's gap, without excitons, local fields, phonons or spin–orbit coupling", "program": "our DFT code"}, "notes": ["The 4f electrons of Pr are held in the core, so every transition from or to them is missing, and the real crystal can absorb light below these onsets.", "If this gap lies between the filled and the empty d levels of Pd, excitations within that shell can absorb light far below it.", "The onsets share the error of HSE06's gap. We have no test on such crystals, and in our tests on nine compounds of Pd, Pt or Ir without moments, none an oxide, fluoride or chloride, HSE06 missed the measured gap by 0.3 eV on average, either way.", "Coordinates of k are in the reciprocal axes of the conventional cell.", "The remaining notes are on the crystal's structure and ground state.", "Pr is calculated as trivalent, with its 4f electrons held in the core, so their moment and levels are left out. Its PAW file is pslibrary's, regenerated with an added f projector that was set by agreement with VASP.", "Pr's filled 4f level can really lie above the anions' bands, and narrow the gap greatly.", "The gap in r²SCAN is usually too narrow, unless a real 4f level lies inside it."], "structure": {"cell": {"a": 6.822, "c": 5.936}, "sites": [["Ba", "2a", 0, 0, 0], ["Pr", "4h", 0.1724, 0.6724, 0.5], ["Pd", "2d", 0, 0.5, 0], ["O", "2b", 0, 0, 0.5], ["O", "8k", 0.3596, 0.8596, 0.2481]], "relaxed_in": "r²SCAN", "starting_structure": "a measured one from the Crystallography Open Database"}, "values": {"refractive_index_at_long_wavelengths": 2.16, "electronic_permittivity": 4.65, "refractive_index_at_589_nm": 2.21, "refractive_index_at_589_nm_by_polarisation": {"across c": 2.19, "along c": 2.25}, "birefringence_at_long_wavelengths": 0.05, "birefringence_at_589_nm": 0.061, "abbe_number": 28, "onset_of_direct_absorption_at_1_per_μm_eV": 4.21, "onset_above_band_gap_eV": 0.09, "onset_of_direct_absorption_at_10_per_μm_eV": 4.41, "direct_absorption_at_589_nm_per_μm": 0, "efficiency_of_an_ideal_solar_cell_0.5_μm_thick_by_direct_absorption_percent": 0.0}, "ground_state": {"method": "r²SCAN", "program": "our DFT code", "energy_above_hull_meV_per_atom": 0, "magnetic_order_without_4f_moments": "none"}, "notes_on_the_results": {"notes": ["Every transition is moved up by 1.47 eV, which makes the least direct gap 4.21 eV, as in HSE06. The band gap in HSE06 is 4.12 eV, and without phonons nothing is absorbed between the two.", "The transition across r²SCAN's least direct gap, at a point near k = (0.27, 0.26, 0.5), is weak: its Kane energy 2|p|²/m is 0.25 eV, as a mean over polarisations (0.00 across c and 0.75 along c). The first transition at that point whose mean Kane energy is 1 eV or more lies 2.65 eV higher.", "Some polarisation reaches 1 per μm at 4.21 eV, and at 4.29 eV all of them do, a spread of 0.08 eV. By axis, it is first reached at 4.29 eV across c and 4.21 eV along c.", "Up to 11 eV, the mean ε₂, smoothed, has peaks of 1.4 at 4.6 eV, 7.2 at 6.3 eV, 6.4 at 7.2 eV and 6.1 at 9.8 eV."], "on_the_method": {"known_error": "We have no test with 4f electrons held in the core, and in our tests on 54 other crystals with direct gaps over 1.2 eV, it missed the refractive index measured below the gap by 3% on average."}}, "run_times": {"this_property": ["Our DFT code, HSE06 single point with band energies (18 atoms, 36 k-points, bands at 5 k-points): 2.8 min on 16 vCPUs (Intel Xeon).", "Our DFT code, r²SCAN single point with independent-particle optics, 2 runs (18 atoms, 54 k-points): 19 s (1 k-point for the optics, 70 empty bands) and 5.5 min (98 empty bands) on 4 vCPUs (AMD EPYC).", "Together these used 68 vCPU-minutes."]}}